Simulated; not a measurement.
{"formula": "LaY3Mg", "space_group": "C2/m", "property": "plasma frequency and Fermi velocity", "method": {"name": "r²SCAN", "program": "The DFT code and BoltzTraP2 26.3.1", "known_error": "In our tests on 28 metals, its plasma frequencies missed the measured ones by 13% in the median and were mostly too high, most of all in the magnets Fe and FeSn, at 1.7 and 2.6 times the measured."}, "notes": ["BoltzTraP2 interpolated the bands from 1750 irreducible k-points. The sums over the Fermi surface are at 300 K, without spin–orbit coupling. The plasma frequency is Drude's, unscreened. All electrons are taken to have one mean free path λ, which isn't calculated. Correlations that make electrons heavier are left out.", "These are the figures of the magnetic order that is given, and can change much with that order.", "The remaining notes are on the crystal's structure and ground state.", "r²SCAN can give a metal moments that are too large, or that the real one lacks, and can choose the wrong order."], "structure": {"cell": {"a": 13.328, "b": 3.788, "c": 12.9, "beta": 93.27}, "sites": [["La", "4i", 0.2344, 0, 0.2523], ["Y", "4i", 0.0347, 0, 0.6871], ["Y", "4i", 0.1443, 0, 0.9514], ["Y", "4i", 0.3641, 0, 0.5208], ["Mg", "4i", 0.4512, 0, 0.873]], "relaxed_in": "r²SCAN", "starting_structure": "a calculated one from the Alexandria database"}, "values": {"plasma_frequency_eV": 1.46, "rms_fermi_velocity_1e5_m_per_s": 1.76, "resistivity_times_mean_free_path_1e-16_ohm_m2": 44.1, "lowest_plasma_frequency_eV": 0.95, "highest_plasma_frequency_eV": 2.08, "resistivity_times_mean_free_path_along_best_axis_1e-16_ohm_m2": 23.2, "resistivity_times_mean_free_path_along_worst_axis_1e-16_ohm_m2": 92.2}, "ground_state": {"method": "r²SCAN", "program": "dft", "energy_above_hull_meV_per_atom": 31, "magnetic_order": "antiferromagnetic"}, "notes_on_the_results": {"notes": ["The plasma frequency is 2.08 eV along b, 1.07 at 5° from the normal to the bc plane and 0.95 at 5° from c, with a root mean square of 1.46. On their own k-mesh, these sums have 0.85 states per eV and atom at the Fermi level.", "The resistivity times λ is 23.2 × 10⁻¹⁶ Ω m² along b, 70.9 at 7° from the normal to the bc plane and 92.2 at 7° from c, with a harmonic mean of 44.1."]}, "run_times": {"this_property": ["r²SCAN single point with band energies, 13 runs (20 atoms, 162 k-points, spin-polarised): from 82 s (bands at 39 k-points) to 3.8 min (bands at 320 k-points) on 16 vCPUs (AMD EPYC), summing to 36 min.", "BoltzTraP2, band interpolation and Boltzmann transport, 5 runs (20 atoms, 32 bands): from 4 s (39 irreducible k-points) to 26 s (1,750 irreducible k-points) on 4 vCPUs (AMD EPYC), summing to 46 s.", "Together these used 9.8 vCPU-hours."]}}